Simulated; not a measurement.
{"formula": "Al4C2SeS", "space_group": "I-4", "property": "point defect", "of": {"defect": "N on Se's site"}, "method": {"name": "HSE06 supercell at one k-point, with the atoms held where r²SCAN left them after a search in PBEsol, and corrected for its size", "program": "VASP 6.6.1, with our DFT code for the band gap and the permittivities, and pydefect 0.10.1 for the correction", "known_error": "Only two deep acceptors' levels were checked, which were 0.06 and 0.13 eV deeper than measured; it binds localised holes less deeply than our study in r²SCAN, by up to 2 eV in the widest gaps."}, "notes": ["Charges from +1 to −1 were calculated, in a supercell of 64 atoms whose images lie 10.2 Å apart. There, at one mean-value k-point, away from Γ, VASP relaxed eight defect structures with PBEsol, and then, with r²SCAN, the best at each charge that the defect held. A relaxation stops, often at its first step in the second functional, once it is predicted to gain under 4 meV more in the first or 8 meV in the second, and that gain is counted. One that runs out of steps may have up to 50 meV left. The size correction (after Kumagai and Oba) uses a static permittivity of 9.1 to 10.9 by axis.", "Only the nearest neighbours are listed, so longer bonds may be left out.", "The remaining notes are on the crystal's structure and ground state.", "The gap in r²SCAN is typically 20 to 30% too narrow, by our tests."], "caution": "Some of these results are doubtful; see the notes after them.", "structure": {"cell": {"a": 5.099, "c": 9.741}, "sites": [["Al", "8g", 0.1685, 0.2448, 0.1273], ["C", "2a", 0, 0, 0], ["C", "2c", 0, 0.5, 0.25], ["Se", "2b", 0, 0, 0.5], ["S", "2d", 0, 0.5, 0.75]], "relaxed_in": "r²SCAN", "starting_structure": "a calculated one from the Open Quantum Materials Database"}, "values": {"host_band_gap_eV": 2.29, "stable_charges": [0, -1], "further_charges_may_be_stable": true, "transition_levels": [{"charges": "0/-1", "above_valence_band_eV": null, "below_conduction_band_eV": null}]}, "ground_state": {"method": "r²SCAN", "program": "our DFT code", "energy_above_hull_meV_per_atom": 8, "magnetic_order": "none"}, "notes_on_the_results": {"notes": ["VASP then ran HSE06 on two of the defect's structures and on the perfect cell, with the atoms held. Those are the states that were stable in r²SCAN or might become so, and the hybrid hasn't tested any other charge. The valence-band top is the perfect cell's highest level, moved by r²SCAN's step from its k-point to the true top, and the gap of 2.3 eV is HSE06's by our DFT code.", "A carrier is widely spread in the hybrid. In so small a cell its exchange with itself and the size correction then make its level too deep, so that isn't settled. In our tests such acceptors came out 0.15 to 0.35 eV deeper than measured.", "As the Fermi level rises through the gap, the defect's charge goes from 0 to −1. (0/−1) isn't settled, and came out 0.31 eV above the valence-band top and 1.98 eV below the conduction-band bottom. No positive state was found to be stable in the gap (but no starting structure put a second hole into the first one's distortion).", "Counting from the valence-band top, the study from r²SCAN's energies, in the same gap, has (0/−1) at 0.42 eV. That study's energy at a charge of 0 isn't plain r²SCAN's, whose self-interaction tends to spread a carrier. The trapped hole's energy is taken from its orbital, as calculated in the same structure without that carrier.", "At a charge of −1, it has 4 Al at 2.03 Å, where Se had 4 Al at 2.47 Å. At a charge of 0, with one unpaired electron and 60% of the atoms' spin on two C, it has 4 Al at 1.95 to 2.04 Å, where Se had 4 Al at 2.47 Å.", "At a charge of 0 a carrier has a wide orbital, which in so small a cell gains up to 0.13 eV too much by exchange with itself, so it may be bound that much less. With self-interaction taken out, the study in r²SCAN traps a hole 0.42 eV from the valence-band top, at a charge of 0. Methods can differ by half an eV or more on such a carrier, even on one structure."]}, "run_times": {"this_property": ["Our DFT code, r²SCAN single point (8 atoms, 75 k-points): 5 s on 4 vCPUs (AMD EPYC).", "Our DFT code, HSE06 single point with band energies (8 atoms, 75 k-points, bands at 2 k-points): 40 s on 16 vCPUs (AMD EPYC).", "Our DFT code, r²SCAN single point with band energies (8 atoms, 128 k-points, bands at 4 k-points): 7 s on 4 vCPUs (AMD EPYC).", "Our DFT code, r²SCAN DFPT Γ-point phonons, permittivity and Born charges with their ground state (8 atoms, 128 k-points, further k-points of its own for the field's response): 23 s on 16 vCPUs (AMD EPYC).", "pydefect, finite-size charge corrections, 14 runs: 2 to 3 s each on 4 vCPUs, summing to 29 s.", "Its runs, timed or not, include those on the perfect crystal, and the semilocal search for the defect's structures."]}}